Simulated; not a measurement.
{"material": "amorphous SiO₂/largely crystalline HfO₂ with an oxide layer of 75% Ca and 25% V", "family": "dipole layers between amorphous silica and largely crystalline hafnia", "design": {"dopant": "Ca", "codopant": "V", "share": 25}, "added_cations_1e14_per_cm2": {"Ca": 5.44, "V": 1.81}, "method": "Learned potentials made this structure. NEP89 quenched the two films, and PET-MAD relaxed them, and then, with every mass set to 25 u, melted the middle of the stack at 5000 K, held it at 3200 K for 4.5 ps, cooled it to 1400 K in 9 ps and then to 100 K, and relaxed it. r²SCAN at 500 eV (PAW, Γ point, dipole correction) then relaxed it for up to 12 steps, towards 0.12 eV/Å. Atoms tagged 0 stayed where the potentials put them, and those tagged 2 moved as one body. The undoped stacks' and crystalline oxides' values were calculated beforehand in the DFT code, with the same PAW files. A threshold shift is the vacuum step of a blank, which is the same stack with a layer of HfO₂, less this stack's.", "check_against_measurements": "This method missed its check: for six elements, differences between mean shifts were 0.32 V off, where 0.25 was allowed and predicting no change gives 0.44. That supports a large change's direction, and not its size. The other quantities are unchecked. No measured shift was compared for Ca. No measured shift was compared for V.", "limits": "There is no silicon channel, gate metal or fixed charge, and the layer was put at the interface by hand. The potentials have no explicit long-range electrostatics. PET-MAD's energies favour large dipoles more than r²SCAN's do, so it probably exaggerates differences between layers. The slab's free faces can set its gap. The melt's height is fixed by an assumed volume for each oxide, which the added thickness mostly repeats.", "note": "This is one small glass. Its step scatters from glass to glass by 0.6 to 1.2 V, depending on the layer, so only the mean of many is a prediction. A state's shares are as the DFT code divides it among the atoms, and another division would give other shares.", "zero_of_the_shifts": "The blank only adds HfO₂ to HfO₂, which should shift nothing, yet its vacuum step lies 0.26 ± 0.05 V from that of the stack with no layer, for an unknown cause. So the zero of these shifts is unsure by about that much, and those from the blank were mostly more negative than the measured ones.", "threshold_shift_of_all_cells_V": {"mean": -0.585, "standard_error": 0.078, "cells": 127, "mean_from_the_stack_with_no_layer": -0.326}, "r2SCAN": {"vacuum_step_hafnia_less_silica_eV": -2.122, "slab_gap_eV": 2.358, "highest_filled_state_shares": {"O": 0.94, "Si": 0.04, "Hf": 0.0, "Ca": 0.02, "V": 0.0}, "lowest_empty_state_shares": {"O": 0.28, "Si": 0.0, "Hf": 0.03, "Ca": 0.01, "V": 0.68}, "threshold_shift_V": 0.264, "largest_force_left_eV_per_angstrom": 0.101, "dopants": {"Ca": {"effective_coordination_number": 4.41, "oxygen_bond_angstrom": 2.373, "share_of_its_oxygens_on_Si": 0.55, "share_of_its_oxygens_on_Hf": 0.45}, "V": {"effective_coordination_number": 3.61, "oxygen_bond_angstrom": 1.713, "share_of_its_oxygens_on_Si": 0.12, "share_of_its_oxygens_on_Hf": 0.62}}, "Si_O_Si_bridges": 42, "oxygens_on_one_Si": 12, "O_O_bonds": 0}, "structure_from_the_learned_potentials": {"cell_angstrom": [10.5, 10.5, 29.0], "elements": "O O Si O Si O O O O O Si Si O O O O O O O Si O O Si O O O O O Si O O O O Si O Si O Si O O Si O O O Si O O O Si O Si Si Si Si Si O O O O O O O O O Si Si Si Si O Si O Si Hf O O O Hf Hf O O O O O O Hf Hf O O O O O O O O O O O O O O O Hf Hf O O Hf Hf O O Hf Hf O O O Hf O O Hf Hf Hf O Hf O O O O O Hf O O Hf Hf O Hf O O O O Hf Hf O O Hf Hf O O Ca O O Ca O O Ca O O V O V O Ca O Ca Ca", "tags": "0001001101111000001110110011010100000101011001001011111111001111100000001122122121212221211112212222221121111222212211221121211222112111121211121111111111111111111", "positions_angstrom": [[3.497, 2.172, 6.249], [4.709, 10.22, 8.576], [0.591, 2.062, 8.611], [7.38, 2.547, 9.344], [2.102, 1.363, 6.259], [1.678, 7.81, 5.152], [0.684, 2.597, 10.15], [2.632, 4.364, 10.096], [9.574, 1.588, 8.268], [8.805, 0.69, 10.519], [6.017, 3.386, 9.167], [9.914, 4.126, 12.867], [5.28, 3.783, 10.533], [1.025, 2.388, 5.594], [9.637, 4.157, 6.342], [4.038, 8.484, 5.804], [7.383, 0.137, 8.218], [5.687, 0.768, 6.409], [4.654, 8.663, 10.525], [3.979, 4.669, 10.97], [9.284, 5.64, 12.906], [10.448, 8.305, 8.884], [4.256, 10.224, 10.17], [9.075, 3.107, 11.918], [1.365, 6.654, 7.532], [8.922, 6.267, 7.963], [8.947, 7.109, 10.676], [2.317, 7.719, 9.802], [2.509, 8.99, 5.91], [0.578, 7.585, 12.27], [2.26, 10.498, 5.384], [2.734, 0.011, 10.517], [4.19, 7.248, 8.18], [8.236, 1.189, 9.086], [9.948, 6.637, 5.617], [6.011, 10.142, 7.551], [7.526, 5.428, 5.922], [3.946, 7.453, 9.774], [5.747, 3.474, 6.324], [6.728, 7.877, 14.902], [4.978, 2.168, 6.864], [7.983, 10.16, 14.931], [0.187, 5.448, 9.746], [4.911, 2.234, 8.507], [9.001, 5.64, 6.471], [6.38, 9.502, 12.932], [5.216, 6.1, 6.284], [1.629, 1.094, 7.808], [1.057, 4.212, 10.419], [0.963, 3.523, 7.971], [7.545, 8.963, 13.946], [9.736, 6.733, 9.308], [5.966, 0.533, 12.532], [2.852, 3.281, 16.64], [9.54, 7.117, 12.242], [4.396, 6.174, 10.585], [8.67, 8.196, 13.092], [9.78, 5.266, 18.212], [6.573, 4.87, 8.377], [2.074, 9.091, 7.462], [7.345, 1.403, 12.561], [5.333, 0.6, 11.042], [10.014, 0.73, 12.785], [5.024, 1.111, 13.694], [8.853, 1.484, 11.972], [6.244, 4.941, 6.77], [4.938, 7.596, 6.812], [1.471, 7.997, 8.457], [6.199, 8.6, 7.084], [1.042, 6.544, 5.933], [1.518, 5.007, 5.649], [0.704, 3.779, 6.369], [8.234, 1.243, 18.604], [6.205, 10.365, 18.08], [6.337, 6.505, 22.033], [9.837, 3.982, 21.843], [6.31, 3.702, 19.775], [8.087, 5.39, 22.325], [8.083, 9.269, 23.779], [8.0, 10.377, 20.166], [6.337, 3.981, 21.842], [7.986, 5.215, 20.116], [2.837, 6.504, 22.035], [8.421, 2.272, 16.706], [4.586, 5.391, 22.325], [1.085, 0.142, 22.311], [8.09, 6.83, 23.845], [2.736, 4.107, 15.272], [9.836, 1.262, 22.025], [2.555, 1.978, 19.084], [1.103, 10.429, 20.11], [4.694, 2.571, 20.052], [4.557, 5.147, 20.086], [4.584, 9.27, 23.783], [4.587, 6.829, 23.848], [1.15, 4.679, 20.188], [6.334, 9.233, 21.83], [4.585, 4.016, 23.794], [9.837, 6.508, 22.023], [4.585, 1.574, 23.84], [9.837, 9.236, 21.828], [6.338, 7.98, 23.416], [4.54, 6.36, 18.273], [4.613, 10.336, 20.172], [2.837, 9.231, 21.829], [7.942, 6.173, 18.289], [9.935, 9.078, 19.747], [1.466, 7.141, 15.434], [3.973, 2.06, 16.708], [1.086, 5.39, 22.324], [9.837, 7.978, 23.41], [1.087, 4.016, 23.796], [1.086, 1.574, 23.842], [3.237, 4.417, 17.858], [2.837, 7.979, 23.416], [2.836, 1.257, 22.024], [2.931, 10.154, 18.108], [4.49, 1.161, 18.599], [9.837, 2.724, 23.423], [6.336, 2.723, 23.422], [8.055, 2.695, 20.001], [1.112, 0.904, 18.049], [8.085, 4.016, 23.798], [0.985, 7.907, 19.647], [2.835, 3.98, 21.84], [4.287, 7.063, 13.644], [4.566, 7.822, 19.838], [4.585, 0.141, 22.31], [1.082, 6.829, 23.846], [6.336, 1.257, 22.027], [9.808, 3.964, 19.721], [2.929, 3.774, 19.785], [8.086, 1.574, 23.844], [2.772, 8.855, 19.686], [10.152, 2.211, 18.855], [6.374, 2.356, 18.125], [2.931, 7.547, 17.94], [1.085, 9.269, 23.782], [2.27, 8.637, 16.335], [8.086, 0.144, 22.31], [8.06, 5.039, 16.398], [8.326, 7.898, 19.34], [6.312, 8.971, 19.563], [2.836, 2.723, 23.42], [6.269, 7.438, 18.1], [4.134, 8.99, 15.569], [4.411, 3.217, 14.044], [6.281, 3.25, 15.378], [10.153, 3.57, 14.342], [0.866, 9.748, 11.413], [6.311, 4.847, 18.087], [0.846, 4.385, 12.046], [9.853, 1.091, 15.02], [1.34, 2.66, 16.878], [9.727, 10.332, 18.151], [5.001, 7.518, 15.026], [1.096, 10.295, 16.266], [7.199, 3.566, 16.674], [4.718, 6.313, 16.184], [0.281, 4.818, 16.103], [3.682, 4.532, 12.51], [2.183, 6.082, 13.464], [5.839, 0.344, 15.649]]}, "structure_after_r2SCAN": {"cell_angstrom": [10.5, 10.5, 29.0], "elements": "O O Si O Si O O O O O Si Si O O O O O O O Si O O Si O O O O O Si O O O O Si O Si O Si O O Si O O O Si O O O Si O Si Si Si Si Si O O O O O O O O O Si Si Si Si O Si O Si Hf O O O Hf Hf O O O O O O Hf Hf O O O O O O O O O O O O O O O Hf Hf O O Hf Hf O O Hf Hf O O O Hf O O Hf Hf Hf O Hf O O O O O Hf O O Hf Hf O Hf O O O O Hf Hf O O Hf Hf O O Ca O O Ca O O Ca O O V O V O Ca O Ca Ca", "tags": "0001001101111000001110110011010100000101011001001011111111001111100000001122122121212221211112212222221121111222212211221121211222112111121211121111111111111111111", "positions_angstrom": [[3.497, 2.172, 6.249], [4.709, 10.22, 8.576], [0.591, 2.062, 8.611], [7.38, 2.546, 9.356], [2.102, 1.363, 6.259], [1.678, 7.81, 5.152], [0.692, 2.583, 10.148], [2.614, 4.375, 10.099], [9.574, 1.588, 8.268], [8.769, 0.623, 10.503], [6.015, 3.384, 9.164], [9.844, 4.024, 12.825], [5.264, 3.782, 10.524], [1.025, 2.388, 5.594], [9.637, 4.157, 6.342], [4.038, 8.484, 5.804], [7.383, 0.137, 8.218], [5.687, 0.768, 6.409], [4.647, 8.66, 10.518], [3.968, 4.666, 10.969], [9.199, 5.526, 12.815], [10.448, 8.305, 8.884], [4.252, 10.216, 10.16], [9.046, 2.983, 11.875], [1.365, 6.654, 7.532], [8.922, 6.267, 7.963], [8.898, 7.101, 10.655], [2.31, 7.718, 9.807], [2.509, 8.99, 5.91], [0.494, 7.51, 12.268], [2.26, 10.498, 5.384], [2.733, -0.001, 10.527], [4.19, 7.248, 8.18], [8.236, 1.189, 9.086], [9.948, 6.637, 5.617], [6.011, 10.142, 7.551], [7.526, 5.428, 5.922], [3.942, 7.448, 9.772], [5.747, 3.474, 6.324], [6.481, 7.764, 14.852], [4.978, 2.168, 6.864], [7.811, 9.986, 14.937], [0.169, 5.446, 9.77], [4.911, 2.234, 8.507], [9.001, 5.64, 6.471], [6.351, 9.369, 12.812], [5.216, 6.1, 6.284], [1.629, 1.094, 7.808], [1.041, 4.198, 10.413], [0.963, 3.523, 7.971], [7.399, 8.804, 13.925], [9.724, 6.732, 9.307], [5.953, 0.422, 12.508], [2.602, 3.016, 16.586], [9.459, 7.032, 12.224], [4.381, 6.17, 10.593], [8.568, 8.011, 13.165], [9.494, 5.02, 18.162], [6.573, 4.87, 8.377], [2.074, 9.091, 7.462], [7.339, 1.28, 12.613], [5.338, 0.591, 11.022], [9.982, 0.596, 12.769], [4.964, 0.928, 13.668], [8.824, 1.368, 11.966], [6.244, 4.941, 6.77], [4.938, 7.596, 6.812], [1.471, 7.997, 8.457], [6.199, 8.6, 7.084], [1.042, 6.544, 5.933], [1.518, 5.007, 5.649], [0.704, 3.779, 6.369], [7.962, 1.02, 18.569], [5.902, 10.111, 18.051], [6.045, 6.233, 21.995], [9.545, 3.71, 21.805], [6.019, 3.458, 19.731], [7.794, 5.118, 22.287], [7.79, 8.997, 23.74], [7.714, 10.134, 20.126], [6.044, 3.708, 21.803], [7.691, 4.977, 20.071], [2.544, 6.232, 21.996], [8.118, 2.028, 16.665], [4.294, 5.118, 22.287], [0.793, -0.13, 22.272], [7.797, 6.558, 23.807], [2.529, 3.844, 15.22], [9.543, 0.989, 21.987], [2.263, 1.739, 19.063], [0.811, 10.181, 20.08], [4.402, 2.324, 20.014], [4.273, 4.896, 20.037], [4.292, 8.998, 23.744], [4.294, 6.557, 23.81], [0.861, 4.431, 20.148], [6.041, 8.961, 21.791], [4.292, 3.744, 23.756], [9.544, 6.235, 21.985], [4.292, 1.302, 23.801], [9.544, 8.964, 21.789], [6.045, 7.707, 23.377], [4.253, 6.131, 18.216], [4.315, 10.074, 20.142], [2.544, 8.958, 21.79], [7.664, 5.939, 18.245], [9.639, 8.846, 19.707], [1.267, 6.936, 15.411], [3.692, 1.776, 16.692], [0.793, 5.118, 22.286], [9.544, 7.706, 23.372], [0.795, 3.744, 23.758], [0.793, 1.301, 23.803], [2.962, 4.161, 17.805], [2.544, 7.707, 23.378], [2.543, 0.985, 21.985], [2.632, 9.905, 18.087], [4.197, 0.905, 18.579], [9.544, 2.451, 23.385], [6.044, 2.45, 23.383], [7.772, 2.459, 19.963], [0.828, 0.676, 18.015], [7.792, 3.744, 23.759], [0.682, 7.667, 19.593], [2.542, 3.708, 21.802], [4.04, 7.053, 13.59], [4.275, 7.565, 19.797], [4.292, -0.131, 22.271], [0.789, 6.557, 23.807], [6.043, 0.985, 21.989], [9.52, 3.734, 19.675], [2.644, 3.532, 19.742], [7.793, 1.302, 23.805], [2.473, 8.597, 19.657], [9.874, 1.985, 18.816], [6.093, 2.116, 18.093], [2.645, 7.308, 17.909], [0.792, 8.996, 23.743], [2.036, 8.448, 16.315], [7.794, -0.128, 22.272], [7.76, 4.811, 16.34], [8.043, 7.655, 19.3], [6.024, 8.719, 19.52], [2.544, 2.451, 23.381], [5.983, 7.193, 18.07], [3.905, 8.857, 15.586], [4.164, 2.989, 13.94], [5.95, 3.039, 15.379], [10.028, 3.479, 14.31], [0.876, 9.659, 11.389], [6.036, 4.603, 18.029], [0.801, 4.308, 12.047], [9.662, 0.927, 14.994], [1.079, 2.417, 16.824], [9.446, 10.103, 18.113], [4.76, 7.398, 14.998], [0.832, 10.082, 16.23], [6.911, 3.349, 16.644], [4.436, 6.154, 16.113], [0.132, 4.681, 16.084], [3.645, 4.503, 12.505], [2.031, 5.957, 13.426], [5.674, 0.193, 15.656]]}, "run_times": ["melt and quench of 2 cells with the learned potential PET-MAD, 64 runs (163 atoms): 2,409 to 5,309 s each on 4 vCPUs (AMD EPYC, Intel Xeon).", "r²SCAN relaxation, 127 runs (163 atoms): 123 to 1,104 s each on 16 vCPUs (AMD EPYC, Intel Xeon).", "HSE06 single point, 4 runs (163 atoms): 705 to 958 s each on 16 vCPUs (AMD EPYC, Intel Xeon)."]}